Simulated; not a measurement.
{"fragment": "Al(acac)(CH3)", "formula": "AlC6H10O2", "abbreviations": {"acac": "acetylacetonate, C5H7O2"}, "face": "Cu(111)", "about": "Part of a network of reactions for the thermal atomic layer deposition of Cu on itself. The slab was cut from the crystal at rev-vdW-DF2's lattice (a = 3.608 Å), and is 6.2 Å thick, with its lowest 50% of atoms held. In rev-vdW-DF2's tests of this slab with Cl, CO and an adatom, a finer k-mesh than the energies' moved an energy of adsorption by up to 0.02 eV (1.4%), a wider cell (where the site was the same) by 0.03 eV (2.2%), and more held layers by 0.04 eV (3.0%), where the percentages are of those energies' mean size.", "method": "Plane-wave PAW DFT. rev-vdW-DF2 made the structures and vibrations, from starts that learned potentials proposed, and r²SCAN+rVV10, optB88-vdW and RPBE are single points on those structures. optB88-vdW is close kin to rev-vdW-DF2, so their agreement shows little, and RPBE has no dispersion, so it binds large fragments too weakly. A star marks what is adsorbed. Each fragment is alone in its cell on a clean face, where a film that grows is crowded and rough. Energies are electronic, with no zero-point energy unless they say so. The slab is Cu64, with its lowest 32 atoms held, in a cell of 0.90 nm² by 25 Å, with a dipole correction. Its k-mesh is 2×2 shifted for structures and 4×4 shifted for energies, which are extrapolated from a Gaussian smearing of 0.2 eV. Each energy had a search for lower electronic states. rev-vdW-DF2's also tested for a magnet, and the other methods have spin only where it found one. Free molecules and solids were relaxed in rev-vdW-DF2 too, in cells and meshes of their own, and each method has one cutoff for them and the slab. Atoms count as bonded within 1.22 times the sum of their covalent radii plus 0.1 Å, and hollows of different stacking aren't told apart. Wavenumbers are with the slab held still, so by the reduced mass the stretch of a bond to one of its atoms is too low, by up to about half where that atom is much the lighter.", "search": "The learned potential PET-MAD relaxed 112 starts, which were made by docking it at random sites. It then tried 96 changes to the lowest. Another learned potential relaxed 144 more starts. DFT relaxed 2 of the proposed structures.", "known_errors": ["Against 9 binding energies of H, O and small molecules on Ru, Rh and Ir, derived from measurements, the mean absolute error was 0.33 eV (29% of the mean size) in rev-vdW-DF2, 0.49 (43%) in r²SCAN+rVV10, 0.33 (29%) in optB88-vdW and 0.29 (25%) in RPBE. In rev-vdW-DF2, all of them were too strong. RPBE's error is mostly that of NH₃ and two alkanes, which it binds too weakly or not at all. In rev-vdW-DF2, 7 differences between them of over 0.2 eV (0.61 on average) were 25% off, and 100% had the right sign. So rev-vdW-DF2 missed our pass mark (0.2 eV and 25%, with differences under 50% off and 85% right in sign). Trends between faces are barely tested. No measured case had a halogen, a precursor or a large ligand, or was on Mo or a compound.", "In all 26 whole reactions that were checked against tabulated enthalpies (of metal halides, carbonyls and RuO₄), all four methods put the way from the gaseous precursor to the film too far uphill, by a mean 1.6 to 1.9 eV a molecule (47% to 57% of the mean size). Their spread doesn't show this error, and how it's shared among the steps is unknown.", "A random 75 early fragments were searched again, about three times as hard and from another seed. In rev-vdW-DF2 that found a state over 0.1 eV lower (3% of a mean formation energy) in 6 of them, by at most 0.8 eV. The larger ones among them had had about 50 to 65 starts on PET-MAD, where later ones have 112."], "formation_energy_eV": {"reaction": "Al(solid) + 6 CH4(g) + 2 H2O(g) → Al(acac)(CH3)* + 9 H2(g)", "rev-vdW-DF2": 2.96, "r²SCAN+rVV10": 3.38, "optB88-vdW": 2.49, "RPBE": 5.25, "range": "2.76 eV, 78% of their mean size (0.89 eV without RPBE)", "signs": "agree"}, "in_rev-vdW-DF2": {"bonded": "Al to 3 Cu", "bonds_to_the_slab_Å": {"Al1–Cu(s)": [2.6, 2.74, 2.8]}, "own_bonds_Å": {"Al1–C2": 1.97, "C6–C10": 1.49, "Al1–O11": 1.84, "C10–O11": 1.3, "C10–C12": 1.41, "C12–C14": 1.41, "C14–C15": 1.49, "Al1–O19": 1.84, "C14–O19": 1.3}, "bader_charge_e": 0.43, "bader_charges_e": {"Al1": 2.1, "C2": -0.69, "C6": 0.01, "C10": 0.73, "O11": -1.3, "C12": -0.06, "C14": 0.73, "C15": 0.01, "O19": -1.3}, "work_function_eV": {"clean": 5.02, "with_it": 4.08}, "d_band_centre_of_the_bonded_atoms_when_clean_eV": -2.44, "largest_move_of_a_slab_atom_Å": 0.05, "wavenumbers_cm-1": "21 34 37 58 74 92 97 101 113 127 127 160 167 229 265 336 350 408 482 518 591 605 625 646 655 683 788 933 935 992 1003 1004 1015 1151 1174 1276 1331 1340 1354 1384 1394 1396 1403 1421 1421 1510 1514 2863 2868 2909 2985 2986 2990 3005 3050 3052 3116", "structure_Å": "Al1 0.00 0.00 2.31; C2 -1.50 -0.82 3.29; H3 -1.30 -0.74 4.37; H4 -2.45 -0.31 3.07; H5 -1.63 -1.88 3.04; C6 1.47 3.66 3.55; H7 2.44 4.01 3.92; H8 1.24 4.19 2.60; H9 0.66 3.93 4.25; C10 1.44 2.19 3.29; O11 0.29 1.69 2.98; C12 2.62 1.42 3.37; H13 3.55 1.93 3.62; C14 2.63 0.02 3.28; C15 3.87 -0.76 3.53; H16 4.20 -1.21 2.57; H17 4.69 -0.14 3.93; H18 3.66 -1.60 4.21; O19 1.58 -0.68 2.97; Cu(s) 0.21 1.49 0.02; Cu(s) 1.46 -0.69 0.03; Cu(s) -1.05 -0.69 0.03"}, "run_times": ["a search for a fragment's poses with the learned potential PET-MAD (83 atoms): 621 s on 16 vCPUs (AMD EPYC).", "relaxations with a learned potential, and not DFT (83 atoms): 25 s on one shared H100.", "rev-vdW-DF2 relaxation of a slab, 3 runs (64 to 83 atoms): 33 to 294 s each on 16 vCPUs (AMD EPYC, Intel Xeon).", "rev-vdW-DF2 single point on a slab, with a search for lower electronic states, 3 runs (64 to 83 atoms): 22 to 367 s each on 16 vCPUs (AMD EPYC).", "r²SCAN+rVV10 single point on a slab, with a search for lower electronic states, 2 runs (64 to 83 atoms): 210 to 307 s each on 16 vCPUs (AMD EPYC).", "optB88-vdW single point on a slab, with a search for lower electronic states, 2 runs (64 to 83 atoms): 73 to 165 s each on 16 vCPUs (AMD EPYC, Intel Xeon).", "RPBE single point on a slab, with a search for lower electronic states, 2 runs (64 to 83 atoms): 50 to 287 s each on 16 vCPUs (AMD EPYC, Intel Xeon).", "rev-vdW-DF2 force constants of an adsorbate by finite differences in the DFT code, 4 runs (83 atoms): 407 to 475 s each on 16 vCPUs (AMD EPYC)."]}